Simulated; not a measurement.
{"formula": "CaMgSnO4", "space_group": "Imma", "property": "surface energy and band edges", "of": {"face": "(1 1 0)", "termination": "half a plane of Ca, with 2 O at 0.98 Å beneath it as cut"}, "method": {"name": "r²SCAN on a slab, with HSE06 for the band edges that are marked so", "program": "dft", "known_error": "In our tests on ten faces, ionisation energies were on average 0.4 eV off in HSE06 and 0.8 in r²SCAN, and up to 1.1 and 1.7 too low (MgO), and seven faces' affinities 0.3 and 0.4 eV off on average, and up to 0.9 and 1.2; the surface energy is untested."}, "notes": ["The band edges are the crystal's own, and leave out the face's states in the gap.", "The cut leaves half of one plane on each side, and a face that ends in a whole plane can have very different values.", "The cut breaks 4.9 Ca–O (2.19 to 2.22 Å), 4.9 Mg–O (2.13 Å) and 4.9 Sn–O (2.11 Å) bonds per nm², for the two new faces together.", "The slab is bare and stoichiometric. A learned potential (PET-OMat) chose its cut and starting positions, from which r²SCAN relaxed it, with its middle held. A reconstruction may have been missed.", "The values leave out spin–orbit coupling.", "The remaining notes are on the crystal's structure and ground state.", "The gap in r²SCAN is typically 20 to 30% too narrow, by our tests."], "caution": "Some of these results are doubtful; see the notes after them.", "structure": {"cell": {"a": 6.365, "b": 6.393, "c": 9.001}, "sites": [["Ca", "4e", 0, 0.25, 0.6356], ["Mg", "4c", 0.25, 0.25, 0.25], ["Sn", "4a", 0, 0, 0], ["O", "8h", 0, 0.0309, 0.2253], ["O", "8i", 0.2171, 0.25, 0.0088]], "relaxed_in": "r²SCAN", "starting_structure": "a calculated one from the Alexandria database", "slab": {"atoms": 140, "thickness_A": 22.6, "surface_cell": {"a": 9.0, "b": 9.02, "gamma": 90.0}}}, "values": {"surface_energy_J_per_m2": 1.11, "ionisation_energy_eV": 5.72, "electron_affinity_eV": 2.53, "ionisation_energy_hse06_eV": 6.46, "electron_affinity_hse06_eV": 2.25, "gap_at_face_eV": 2.88, "filled_surface_states_above_valence_top_eV": 0.31, "tensile_surface_stress_averaged_over_directions_N_per_m": 0.9, "outer_atoms_move_out_from_slab_middle_A": {"Ca": -0.45}}, "ground_state": {"method": "r²SCAN", "program": "dft", "energy_above_hull_meV_per_atom": 68, "magnetic_order": "none"}, "notes_on_the_results": {"notes": ["Relaxing moves Ca atoms by up to 1.0 Å, so the values are of a face that has rearranged, and may no longer end as it was cut.", "Another cut of this face, which the learned potential puts about as low or lower, wasn't calculated to the end or failed a check."]}, "run_times": {"this_property": ["The learned potential PET-OMat, first guess at the structure, which DFT may not use (14 atoms): 14 s on 4 vCPUs (AMD EPYC).", "The learned potential PET-OMat, screening and relaxations of candidate slabs, 3 runs (at most 128 atoms): from 2.8 min (1 face) to 12 min (12 faces) on 16 vCPUs, summing to 18 min.", "r²SCAN single point, 12 runs: from 21 s (56 atoms, 8 k-points, cell with vacuum) to 11 min (140 atoms, 45 k-points, cell with vacuum) on 16 vCPUs, summing to 23 min.", "r²SCAN single point, 5 runs: from 17 s (14 atoms, 96 k-points) to 28 s (28 atoms, 48 k-points) on 4 vCPUs (AMD EPYC), summing to 1.9 min.", "r²SCAN relaxation in a fixed cell, 7 runs (cell with vacuum): from 12 s (42 atoms, 9 k-points, 4 steps) to 3.5 min (140 atoms, 4 k-points, 7 steps) on 16 vCPUs, summing to 9.7 min.", "r²SCAN single point with band energies, 3 runs (cell with vacuum): from 2.1 min (70 atoms, 16 k-points, bands at 16 k-points) to 7.0 min (140 atoms, 8 k-points, bands at 17 k-points) on 16 vCPUs, summing to 12 min.", "r²SCAN single point with band energies, 2 runs (14 atoms, bands at 1 k-point): 7 s (3×3×3 k-mesh) and 8 s (48 k-points) on 4 vCPUs (AMD EPYC).", "HSE06 single point with band energies (14 atoms, 3×3×3 k-mesh, bands at 2 k-points): 11 s on 16 vCPUs (AMD EPYC).", "HSE06 single point, 2 runs (4 k-points, cell with vacuum): 51 s (42 atoms) and 2.3 min (84 atoms) on 16 vCPUs.", "Together these used 18 vCPU-hours.", "These runs were for 4 cuts of its faces together."]}}